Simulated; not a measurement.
{"formula": "BiCu2O4", "space_group": "I4_1/a", "property": "surface energy and band edges", "of": {"face": "(1 1 0)", "termination": "half a plane of Bi, with O at 0.35 Å beneath it as cut"}, "method": {"name": "r²SCAN on a slab", "program": "dft", "known_error": "Magnets with a gap are untested, and on ten faces of other crystals ionisation energies were on average 0.8 eV too low in r²SCAN and 0.4 eV off in HSE06, and up to 1.7 and 1.1 too low."}, "notes": ["Those differ slightly, which adds to the error of any difference between the runs, and can by itself fail a check.", "The slab was started in the crystal's magnetic order, and no other was tried at the face.", "The moments are sizes, for each element's outermost atoms, however deep those lie. Each is within a sphere whose radius is about 0.4 of its atom's shortest bond, so a change in that bond at the face changes the value by that alone.", "The cut leaves half of one plane on each side, and a face that ends in a whole plane can have very different values.", "The cut breaks 14.9 Bi–O (2.45 to 2.49 Å) and 5.0 Cu–O (1.84 Å) bonds per nm², for the two new faces together.", "The slab's atoms weren't shaken in DFT, so any distortion that orders the orbitals at the face may have been missed. In our tests with a U on six faces whose ions have a choice of orbitals, shaking lowered two surface energies, by 12 and 23%.", "The slab is bare and stoichiometric. A learned potential (PET-OMat) chose its cut and starting positions, from which r²SCAN relaxed it, with its middle held. A reconstruction may have been missed.", "The remaining notes are on the crystal's structure and ground state.", "r²SCAN can choose the wrong magnetic order, or give one to a crystal that really has none."], "caution": "The crystal's structure or ground state is in some doubt; see the notes after the results.", "values": {"surface_energy_J_per_m2": 0.89, "ionisation_energy_eV": 5.26, "electron_affinity_eV": 4.98, "gap_at_face_eV": 0.28, "tensile_surface_stress_averaged_over_directions_N_per_m": 0.8, "outer_atoms_move_out_from_slab_middle_A": {"Bi": -0.23}, "moment_within_spheres_of_topmost_atoms_μB": {"Cu": {"least": 0, "greatest": 0.54}}, "their_moment_within_spheres_in_the_crystal_μB": {"Cu": {"least": 0.01, "greatest": 0.55}}}, "structure": {"origin_choice": 2, "cell": {"a": 5.781, "c": 9.705}, "sites": [["Bi", "4a", 0, 0.25, 0.125], ["Cu", "8d", 0, 0, 0.5], ["O", "16f", 0.1434, 0.0293, 0.3254]], "relaxed_in": "r²SCAN", "starting_structure": "a calculated one, made by putting other elements into a structure from the Materials Project or the Crystallography Open Database and relaxing it with the learned potential PET-OMat", "slab": {"atoms": 140, "thickness_A": 20.1, "surface_cell": {"a": 8.3, "b": 9.71, "gamma": 90.0}}}, "ground_state": {"method": "r²SCAN", "program": "dft", "energy_above_hull_meV_per_atom": 0, "magnetic_order": "antiferromagnetic"}, "notes_on_the_results": {"notes": ["A calculation of the band edges in HSE06 failed.", "The values leave out spin–orbit coupling, which takes the crystal's gap from 0.28 to 0.26 eV, and can move both band edges.", "Another cut of this face gives 0.96 J/m², as the mean of its two sides.", "The remaining notes are on the crystal's structure and ground state.", "In its magnetic order, a distortion strains the crystal by up to 1.6% and shifts atoms by up to 0.05 Å, which is averaged out in the structure that is given.", "Without a U, the gap in r²SCAN of a compound with moments on an open d shell can be several times too narrow."]}, "run_times": {"this_property": ["The learned potential PET-OMat, first guess at the structure, which DFT may not use (14 atoms): 9 s on 4 vCPUs (AMD EPYC).", "The learned potential PET-OMat, screening and relaxations of candidate slabs, 3 runs (at most 96 atoms): from 95 s (1 face) to 3.7 min (12 faces) on 16 vCPUs, summing to 7.2 min.", "r²SCAN single point, 23 runs (spin-polarised): from 16 s (14 atoms, 175 k-points) to 16 min (140 atoms, 15 k-points, cell with vacuum) on 16 vCPUs (AMD EPYC), summing to 73 min.", "r²SCAN single point, 9 runs (spin-polarised, cell with vacuum): from 5.1 min (70 atoms, 54 k-points) to 49 min (140 atoms, 54 k-points) on 32 vCPUs, summing to 2.1 h.", "r²SCAN relaxation in a fixed cell, 14 runs (spin-polarised, cell with vacuum): from 1.7 min (42 atoms, 16 k-points, 6 steps) to 21 min (112 atoms, 24 k-points, 7 steps) on 16 vCPUs (AMD EPYC), summing to 1.7 h.", "HSE06 single point with band energies (14 atoms, 48 k-points, bands at 5 k-points, spin-polarised): 47 s on 16 vCPUs (AMD EPYC).", "r²SCAN single point with band energies (14 atoms, 48 k-points, bands at 1 k-point, spin-polarised): 17 s on 4 vCPUs (AMD EPYC).", "r²SCAN single point with band energies, 3 runs (spin-polarised): from 12 s (14 atoms, 5×5×5 k-mesh, bands at 1 k-point) to 16 min (140 atoms, 15 k-points, bands at 17 k-points, cell with vacuum) on 16 vCPUs (AMD EPYC), summing to 22 min.", "HSE06 single point, 2 runs (70 atoms, 8 k-points, spin-polarised, cell with vacuum): 2.2 to 4.8 h each on 32 vCPUs (AMD EPYC).", "HSE06 single point (42 atoms, 9 k-points, spin-polarised, cell with vacuum): 40 min on 16 vCPUs (AMD EPYC).", "r²SCAN single point, 3 runs (spin-polarised, cell with vacuum): from 3.4 min (42 atoms, 25 k-points) to 51 min (112 atoms, 15 k-points) on 16 vCPUs (AMD EPYC), summing to 58 min.", "r²SCAN single point, 2 runs (spin-polarised, cell with vacuum): 22 min (70 atoms, 54 k-points) and 22 min (140 atoms, 12 k-points) on 32 vCPUs (AMD EPYC).", "HSE06 single point, with its SCF unconverged (70 atoms, 8 k-points, spin-polarised, cell with vacuum): 17 min on 32 vCPUs (AMD EPYC).", "r²SCAN relaxation in a fixed cell (140 atoms, 12 k-points, spin-polarised, cell with vacuum, 8 steps): 7.9 h on 16 vCPUs (AMD EPYC).", "HSE06 single point, unfinished, 2 runs (84 atoms, spin-polarised, cell with vacuum): 5.0 h (6 k-points) and 5.0 h (4 k-points) on 32 vCPUs (AMD EPYC).", "HSE06 single point, unfinished (42 atoms, 16 k-points, spin-polarised, cell with vacuum): 5.0 h on 16 vCPUs (AMD EPYC).", "r²SCAN single point with band energies (140 atoms, 12 k-points, bands at 17 k-points, spin-polarised, cell with vacuum): 53 min on 32 vCPUs (AMD EPYC).", "Together these used 959 vCPU-hours.", "These runs were for 6 cuts of its faces together."]}}